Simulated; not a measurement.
{"film": "amorphous ZrSiO₄", "guest": "Nb", "charge": "+4", "method": "Plane-wave PAW DFT in our DFT code, at Γ, in fixed periodic cells with one added atom of the guest. Many starts were proposed by a learned potential, and r²SCAN found every structure here, with a cutoff of 330 eV, coarse grids and a held total spin. Energies are single points at those structures, with a free spin and the program's search for lower electronic states, in r²SCAN, r²SCAN+rVV10 and PBEsol at 570 eV, and in HSE06 and DD-PBE0 at 510 eV. (The cutoffs are smooth, and the program's warnings quote their upper ends, 10% higher.) Another method may prefer another site, spin or path than r²SCAN's. DD-PBE0 is PBE0 with 1/ε∞ of exact exchange, here 0.3. A full shell with a wide gap was tested for a magnetic state only in r²SCAN. There is no spin–orbit coupling, and no thermal or zero-point term. A cell's highest filled and lowest empty Kohn–Sham levels are given where they lie at the guest, shifted for its images, which can put them outside the gap.", "cells": "The film is modelled by 6 periodic cells, with no surface, which were chosen from 8 for a low energy, a wide gap and few dangling bonds. First the learned potential PET-MAD-S 1.6 quenched them from the melt at a median rate of about 70 K/ps, with springs to keep hot anions from pairing. r²SCAN, in an earlier build of our DFT code, then aged each by keeping whichever of over 100 local disturbances lowered it, and r²SCAN+rVV10 relaxed it to zero stress. This record uses 2 of them.", "check_against_measurements": "This film and charge haven't been checked. In the method's main check, which it missed, singly charged ions' barriers in SiO₂ and As₂Se₃ were about a quarter too low. Six looser comparisons were from 56% too low to 31% too high, and four disputed or doubtful measurements were missed by factors of 2 to 9.", "known_errors": "Cells' barriers scatter by a median 21% of their mean. A missed chain leaves a barrier too high, and a missed site too low. Searched twice as hard from another seed, 11 barriers under 2.8 eV moved by a mean of 7% (37% at worst). Higher ones are usually too high: 11 moved by a mean of 12% (39% at worst), mostly downwards. The RPA, at r²SCAN's structures, differed from 113 full shells' barriers by a mean of 4%, and VASP's r²SCAN from 14 barriers by 1%. In cells four times as large, 9 barriers at charge +1 moved by a mean of 1.4%, and 3 other saddles weren't found again. Real films have rarer and deeper traps, and other defects, than a few small cells do.", "film_alone": {"atoms_in_a_cell": {"O": 72, "Si": 18, "Zr": 18}, "density_g_per_cm3": 3.84, "r²SCAN_permittivity_at_Γ_as_a_median_of_three_cells": {"static": 10.43, "optical": 3.29}, "gap_at_Γ_eV": {"r²SCAN": 4.34, "r²SCAN+rVV10": 4.32, "PBEsol": 3.81, "HSE06": 5.51, "DD-PBE0": 6.78}}, "definitions": "A cell's barrier is the highest top on the lowest chain of hops found that takes the guest from its lowest site to a site at least 10 Å away, and counts from the lowest site. The search, in r²SCAN, pulled the guest from the low sites in many directions, ran elastic bands between some of them, converged the saddles that mattered, and relaxed to both sides of each. The other methods were run only at the first site and r²SCAN's one or two highest tops, so they can miss their own highest. It's that atom's own barrier, with no field and no other defect. The charge is the whole cell's, and the barrier has no correction for its images. The film's strain energy is that of its atoms as they stand, with the guest taken away, over the untouched film. Its lasting change compares the last site with the first, each emptied and relaxed. Two of the film's atoms count as bonded up to 0.33 Å over their covalent radii's sum, unless both are Si, Ge, B or P and they share two or more N, O or C neighbours. A bond is listed as broken or made only if their distance also changes by over 0.5 Å, and a metal's contacts with metals, Si or Ge aren't listed.", "this_charge's_mean_energy_over_the_stablest_at_mid-gap_eV": {"r²SCAN": 0.0, "HSE06": 0.0}, "methods_spread_percent_of_r²SCAN's": 16, "methods_agree_on_the_cells'_order": true, "by_cell": {"cell 1": {"search": "8 paths that a learned potential proposed, 558 pulls (68 of them drawing together atoms of the film that had lost a bond) and 12 bands met 433 sites and 45 converged saddles, in 32,274 force calls, of which the last 4,653 gained little or nothing.", "r²SCAN": {"lowest_site": {"film's_bonds_changed": {"broken": {"Zr–O": 31, "Si–O": 3}, "made": {"Zr–O": 32, "Si–O": 3}}, "neighbours_Å": "O 1.82, O 2.10, O 2.16, O 2.17, O 2.19, O 2.27", "guest's_Bader_charge_e": 2.5, "cell's_moment_μB": 1.0, "guest's_Hirshfeld_moment_μB": 0.77, "highest_filled_level": {"over_the_film's_valence_edge_eV": 1.16, "share_on_the_guest": 0.64}, "lowest_empty_level": {"over_the_film's_valence_edge_eV": 2.86, "share_on_the_guest": 0.36}, "film's_strain_energy_eV": 6.48, "atoms_within_3.6_Å_of_the_guest_xyz": "O -1.36 1.04 0.64; O -1.47 -1.48 -0.26; O 1.25 -1.34 1.14; O 2.03 0.69 -0.38; O 0.64 -1.24 -1.70; O -0.66 1.21 -1.81; O -0.91 -0.91 2.67; Zr -1.27 -1.49 -2.36; O 0.59 2.51 1.86; Si 2.31 1.67 -1.66; Zr -1.81 -2.30 1.60; Zr 3.23 -0.58 0.85; Si 0.10 1.09 -3.28; Si 1.41 -3.00 1.03; Zr -1.40 2.91 1.50; O 1.69 0.98 -2.99; O -0.05 -3.53 0.60"}, "highest_top": {"distance_from_the_lowest_site_Å": 4.3, "film's_bonds_changed_since_then": {"broken": {"Zr–O": 12, "Si–O": 1}, "made": {"Zr–O": 10, "Si–O": 1}}, "neighbours_Å": "O 1.68, O 2.10, O 2.12, O 2.13", "guest's_Bader_charge_e": 2.24, "cell's_moment_μB": 1.0, "guest's_Hirshfeld_moment_μB": 0.74, "highest_filled_level": {"over_the_film's_valence_edge_eV": 0.46, "share_on_the_guest": 0.6}, "lowest_empty_level": {"over_the_film's_valence_edge_eV": 2.23, "share_on_the_guest": 0.5}, "film's_strain_energy_eV": 10.53, "atoms_within_3.6_Å_of_the_guest_xyz": "O -0.47 -1.11 1.17; O -1.48 1.23 -0.83; O 1.42 0.76 1.38; O 1.87 -0.97 -0.32; Si 2.40 -0.56 1.21; O -2.75 -0.92 0.30; O -1.11 -2.62 -1.09; Zr 1.01 -2.63 -1.41; O 1.41 1.11 -2.75; O 2.00 -1.78 2.18; O 0.42 -1.62 -3.03; Si -2.24 1.27 -2.34; Si -2.54 -2.40 -0.26; O -2.57 2.03 1.38; Zr -1.10 3.31 0.79"}, "hops": [{"top_eV": 2.05, "neighbours_at_the_top_Å": "O 1.91, O 1.92, O 2.01, O 2.17, O 2.39, O 2.62, O 2.79", "next_site_eV": 0.95, "neighbours_there_Å": "O 1.89, O 1.92, O 1.97, O 2.09, O 2.15, O 2.74", "guest_moves_Å": 3.1, "film's_largest_move_Å": 1.8, "lesser_sites_passed": 5}, {"top_eV": 2.67, "neighbours_at_the_top_Å": "O 1.91, O 1.98, O 2.06, O 2.10, O 2.29, O 2.50, O 2.58", "next_site_eV": 1.37, "neighbours_there_Å": "O 1.96, O 2.05, O 2.11, O 2.21, O 2.25, O 2.32, O 2.48", "guest_moves_Å": 2.1, "film's_largest_move_Å": 0.8, "lesser_sites_passed": 1}, {"top_eV": 3.92, "top_is": "the highest point of a pull or a band, as no saddle converged", "neighbours_at_the_top_Å": "O 1.70, O 2.10, O 2.10, O 2.24, O 2.54", "next_site_eV": 2.24, "neighbours_there_Å": "O 1.77, O 1.93, O 2.15, O 2.16, O 2.20", "guest_moves_Å": 3.4, "film's_largest_move_Å": 4.0, "lesser_sites_passed": 5}, {"neighbours_at_the_top_Å": "O 1.68, O 2.10, O 2.12, O 2.13", "next_site_eV": 3.19, "neighbours_there_Å": "O 1.70, O 2.14, O 2.15, O 2.34, O 2.39, O 2.53", "guest_moves_Å": 3.1, "film's_largest_move_Å": 3.7, "lesser_sites_passed": 1}, {"top_eV": 3.88, "neighbours_at_the_top_Å": "O 1.79, O 1.95, O 2.17, O 2.19, O 2.34, O 2.69", "next_site_eV": 0.18, "neighbours_there_Å": "O 1.86, O 2.01, O 2.04, O 2.33, O 2.35, O 2.38, O 2.67", "guest_moves_Å": 3.9, "film's_largest_move_Å": 4.1, "lesser_sites_passed": 3}, {"top_eV": 2.88, "neighbours_at_the_top_Å": "O 1.76, O 1.98, O 2.05, O 2.39, O 2.47, O 2.82", "next_site_eV": 1.18, "neighbours_there_Å": "O 1.82, O 1.99, O 2.06, O 2.15, O 2.25, O 2.47", "guest_moves_Å": 3.1, "film's_largest_move_Å": 0.9, "lesser_sites_passed": 2}], "film's_bonds_changed_at_the_end": {"broken": {"Zr–O": 16, "Si–O": 1}, "made": {"Zr–O": 14, "Si–O": 1}}}}, "cell 2": {"search": "8 paths that a learned potential proposed, 807 pulls (99 of them drawing together atoms of the film that had lost a bond) and 23 bands met 464 sites and 68 converged saddles, in 37,005 force calls, of which the last 8,015 gained little or nothing. It had gone on from a lower site that was found after it first ended.", "r²SCAN": {"lowest_site": {"film's_bonds_changed": {"broken": {"Zr–O": 14, "Si–O": 3}, "made": {"Zr–O": 13, "Si–O": 3}}, "neighbours_Å": "O 1.77, O 2.04, O 2.04, O 2.06, O 2.08", "guest's_Bader_charge_e": 2.5, "cell's_moment_μB": 1.0, "guest's_Hirshfeld_moment_μB": 0.7, "highest_filled_level": {"over_the_film's_valence_edge_eV": 1.97, "share_on_the_guest": 0.59}, "film's_strain_energy_eV": 9.59, "atoms_within_3.6_Å_of_the_guest_xyz": "O -0.71 -1.38 -0.85; O -0.13 1.55 -1.31; O 2.00 0.09 -0.41; O 0.53 -0.74 1.85; O -1.34 0.82 1.36; Zr 1.79 1.29 -2.09; Si 0.98 -2.33 1.78; O 1.95 -2.54 0.47; Zr -0.58 0.35 3.31; O -0.40 -3.13 1.51"}, "highest_top": {"distance_from_the_lowest_site_Å": 9.2, "film's_bonds_changed_since_then": {"broken": {"Zr–O": 15, "Si–O": 1}, "made": {"Zr–O": 15, "Si–O": 2}}, "neighbours_Å": "O 1.87, O 1.88, O 1.99, O 2.01, O 2.52, O 2.77", "guest's_Bader_charge_e": 2.58, "cell's_moment_μB": 1.0, "guest's_Hirshfeld_moment_μB": 0.47, "highest_filled_level": {"over_the_film's_valence_edge_eV": 0.94, "share_on_the_guest": 0.37}, "lowest_empty_level": {"over_the_film's_valence_edge_eV": 2.23, "share_on_the_guest": 0.34}, "film's_strain_energy_eV": 12.49, "atoms_within_3.6_Å_of_the_guest_xyz": "O -1.25 -0.90 1.06; O 1.00 0.72 1.42; O -1.45 0.91 -1.01; O 1.71 0.45 -0.95; O 0.69 -2.35 0.61; O -1.57 1.74 1.48; Zr 1.63 2.40 -0.01; Zr -3.01 0.39 0.98; O 0.47 2.55 -1.91; Si -2.31 2.31 -1.44"}, "hops": [{"top_eV": 3.15, "top_is": "the highest point of a pull or a band, as no saddle converged", "neighbours_at_the_top_Å": "O 1.88, O 1.89, O 2.01, O 2.03, O 2.77", "next_site_eV": 2.01, "neighbours_there_Å": "O 1.89, O 1.91, O 2.04, O 2.12, O 2.35", "guest_moves_Å": 1.3, "film's_largest_move_Å": 1.3}, {"top_eV": 2.93, "neighbours_at_the_top_Å": "O 1.88, O 1.94, O 2.00, O 2.33, O 2.47, O 2.69", "next_site_eV": 1.97, "neighbours_there_Å": "O 1.85, O 1.96, O 2.13, O 2.20, O 2.29, O 2.30", "guest_moves_Å": 1.8, "film's_largest_move_Å": 2.0, "lesser_sites_passed": 1}, {"top_eV": 3.55, "top_is": "the highest point of a pull or a band, as no saddle converged", "neighbours_at_the_top_Å": "O 1.75, O 1.97, O 2.07, O 2.17, O 2.24, O 2.77", "next_site_eV": 1.02, "neighbours_there_Å": "O 1.88, O 2.05, O 2.19, O 2.20, O 2.21, O 2.24", "guest_moves_Å": 5.4, "film's_largest_move_Å": 5.7, "lesser_sites_passed": 9}, {"top_eV": 3.4, "top_is": "the highest point of a pull or a band, as no saddle converged", "neighbours_at_the_top_Å": "O 1.88, O 1.97, O 2.05, O 2.06, O 2.34, O 2.60", "next_site_eV": 1.7, "neighbours_there_Å": "O 1.82, O 1.93, O 2.08, O 2.08, O 2.21", "guest_moves_Å": 2.0, "film's_largest_move_Å": 2.6, "lesser_sites_passed": 1}, {"top_eV": 3.86, "neighbours_at_the_top_Å": "O 1.87, O 1.88, O 1.99, O 2.01, O 2.52, O 2.77", "next_site_eV": 2.1, "neighbours_there_Å": "O 1.87, O 1.89, O 1.90, O 1.90", "guest_moves_Å": 2.3, "film's_largest_move_Å": 1.9, "lesser_sites_passed": 5}, {"top_eV": 3.22, "neighbours_at_the_top_Å": "O 1.89, O 1.91, O 1.95, O 2.06, O 2.85", "next_site_eV": 2.55, "neighbours_there_Å": "O 1.94, O 1.97, O 2.12, O 2.13, O 2.19, O 2.29, O 2.50", "guest_moves_Å": 1.6, "film's_largest_move_Å": 2.5}], "film's_bonds_changed_at_the_end": {"broken": {"Zr–O": 20, "Si–O": 1}, "made": {"Zr–O": 19, "Si–O": 2}}, "lasting_change_in_the_film_eV": 1.09}}}, "doubts": ["Some of these results are doubtful; see the notes after them."], "notes_on_the_results": {"doubts": ["In cell 2 the guest leaves the film damaged, so a lower way probably exists, which may be a collective one."]}, "run_times": ["further relaxations at one charge, in r²SCAN at the searches' cutoff, in our DFT code, 2 runs (109 atoms): 138 to 165 s each on one H100.", "a stretch of the search for hops, in r²SCAN at the searches' cutoff, in our DFT code, 7 runs (109 atoms): 616 to 4,239 s each on one H100.", "searches for saddles and their ends with a learned potential, and not DFT, 6 runs (109 atoms): 629 to 882 s each on one shared H100.", "saddles from proposed paths, in r²SCAN at the searches' cutoff, in our DFT code, 3 runs (109 atoms): 58 to 557 s each on one H100.", "single points in r²SCAN, with the search for lower states, in our DFT code, 9 runs (108 to 109 atoms): 194 to 804 s each on 8 vCPUs (AMD EPYC 9755).", "single points in r²SCAN, then r²SCAN+rVV10, then PBEsol, with the search for lower states, in our DFT code, 5 runs (109 atoms): 209 to 329 s each on 8 vCPUs (AMD EPYC 9755).", "single points in HSE06, then DD-PBE0, with the search for lower states, in our DFT code, 5 runs (109 atoms): 25 to 49 s each on one H100.", "relaxations of the film with the guest taken out, in r²SCAN at the searches' cutoff, in our DFT code, 3 runs (108 atoms): 312 to 511 s each on 4 vCPUs (AMD EPYC 9755).", "bands that could complete a lower chain, in r²SCAN at the searches' cutoff, in our DFT code, 2 runs (109 atoms): 66 to 105 s each on one H100."]}